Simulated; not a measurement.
{"formula": "Si2ON2", "space_group": "Cmc2_1", "property": "point defect", "of": {"defect": "C on N's site"}, "method": {"name": "r²SCAN supercell at one k-point, searched from several starting structures in PBEsol, corrected for its size, and set against HSE06's band edges, with the energies of the states that are stable or nearly so from a larger supercell of 160 atoms", "program": "VASP 6.6.1, with our DFT code for the band edges and the permittivity, and pydefect 0.10.1 for the correction", "known_error": "Twenty-four acceptors' levels were 0.26 eV from measured ones on average, and mostly too deep; formation energies were 0.5 eV off for Schottky and Frenkel pairs, nearly all in halides, and a like calculation of neutral oxygen vacancies was 0.8 eV off; those tests had no larger supercell, with which 21 acceptors' error fell from 0.22 to 0.16 eV."}, "notes": ["Charges from +1 to −1 were calculated, in a supercell of 80 atoms whose images lie 10.5 Å apart. There, at one mean-value k-point, away from Γ, VASP relaxed 17 defect structures with PBEsol, and then, with r²SCAN, the best at each charge that the defect held. A relaxation stops, often at its first step in the second functional, once it is predicted to gain under 4 meV more in the first or 8 meV in the second, and that gain is counted. One that runs out of steps may have up to 50 meV left. The size correction (after Kumagai and Oba) uses a static permittivity of 5.3 to 6.4 by axis.", "The remaining notes are on the crystal's structure and ground state.", "The gap in r²SCAN is typically 20 to 30% too narrow, by our tests."], "caution": "Some of these results are doubtful; see the notes after them.", "values": {"host_band_gap_eV": 6.61, "stable_charges": [1, 0, -1], "transition_levels": [{"charges": "+1/0", "above_valence_band_eV": 0.33, "below_conduction_band_eV": 6.28}, {"charges": "0/-1", "above_valence_band_eV": 2.79, "below_conduction_band_eV": 3.82}], "formation_energy_with_fermi_level_at_valence_band_top_eV": {"+1": 1.56, "0": 1.89, "-1": 4.68}, "formation_energy_with_fermi_level_in_mid_gap_eV": 1.38, "growth_for_these_energies": {"favours_the_defect": "most", "chemical_potentials_from_elements_at_0_K_eV": {"C": 0.0, "N": -1.86}, "in_equilibrium_with": ["elemental C", "solid SiO₂ from the Materials Project", "solid SiC from the Materials Project"]}, "unpaired_electrons": {"+1": 0, "0": 1, "-1": 0}, "capture_of_a_carrier": {"charge_before": 0, "captures": "electron", "zero_phonon_line_eV": 3.82, "relaxation_energy_eV": 0.96, "mean_phonon_energy_meV": 99, "huang_rhys_factor": 9.7, "classical_barrier_to_nonradiative_capture_eV": 2.14, "emission_peak_if_radiative_eV": 2.86, "emission_width_at_300_K_eV": 0.74}}, "structure": {"cell": {"a": 8.885, "b": 5.501, "c": 4.856}, "sites": [["Si", "8b", 0.1768, 0.1506, 0], ["O", "4a", 0, 0.2108, 0.0513], ["N", "8b", 0.2183, 0.1241, 0.6552]], "relaxed_in": "r²SCAN", "starting_structure": "a measured one from the Crystallography Open Database"}, "ground_state": {"method": "r²SCAN", "program": "our DFT code", "energy_above_hull_meV_per_atom": 0, "magnetic_order": "none"}, "notes_on_the_results": {"notes": ["Aligned by the mean electrostatic potential, HSE06's valence-band top lies 0.71 eV below r²SCAN's, and its conduction-band bottom 0.27 eV above r²SCAN's, whose gap is 5.63 eV with the supercell's settings. Unless it is said below, a deep level stays put while those edges move, so its depth changes by that edge's shift.", "With r²SCAN, VASP also relaxed the states that are stable or nearly so in a larger supercell, of 160 atoms whose images lie 13.2 Å apart, and corrected them likewise. That changed their energies by −0.10 eV at +1, −0.03 eV at 0 and −0.05 eV at −1. The results include those changes, while the structures, the relaxation that follows a capture and any other state's energy are the first cell's. Counting from the valence-band top, the first cell alone gave (+1/0) at 0.26 eV; (0/−1) at 2.81 eV.", "At a charge of −1, it has 3 Si at 1.74 Å, where N had 3 Si at 1.72 Å. At a charge of 0, with one unpaired electron and 71% of the atoms' spin on one C, it has 3 Si at 1.80 Å, where N had 3 Si at 1.72 Å. At a charge of +1, it has 3 Si at 1.83 Å, where N had 3 Si at 1.72 Å.", "At a charge of 0 the defect can capture an electron from the conduction-band bottom, which frees 3.82 eV. The atoms then move, by 1.3 amu^½ Å in mass-weighted distance, and give 0.96 eV to phonons, so the emission peaks at 2.86 eV. Of that relaxation, 0.31 eV is the correction for the cell's size, mostly for the ions' polarisation beyond it. The motion and its forces are only those within the cell. By the forces that set off that motion, the phonons' mean energy is 99 meV, and so the Huang–Rhys factor is 9.7. That makes the band 0.72 eV wide at half its height in the cold, and 0.74 eV at 300 K. The two states' parabolas cross 2.1 eV up, which is the classical barrier to capture without light. Any error in HSE06's gap passes into these energies. Stiff modes rule the phonons' mean energy, so the Huang–Rhys factor is a lower bound. The electron is taken from its band's edge, though by this method it first traps itself in this crystal, by perhaps 0.17 eV, which would lower the zero-phonon line by as much. In our tests in GaN, this method's emission peaks were 0.15 to 0.9 eV too low.", "N₂ and O₂ are taken as no richer than at 1000 K and 1 bar, and all else is at 0 K. With the Fermi level less than 1.93 eV below the conduction-band bottom its energy is below zero, so it would form until it had pushed the Fermi level back.", "The level (+1/0) lies inside r²SCAN's own valence band, and would leave the gap if it moved with that edge to HSE06's. By this method, the last hole at a charge of +1 is bound hardly more deeply, if at all, than one that traps itself in the perfect crystal, which gains 0.26 eV with its self-interaction avoided. So it may belong or pass to the host, and that charge may not be stable. Only the nearest neighbours are listed, so longer bonds may be left out. HSE06 often makes so wide a gap too narrow, by a few tenths of an eV or, in the widest, by over 2 eV, so levels may lie further from one edge or both than is given, and one just inside the true gap may be missed. The edges' error also passes into the formation energies of charged states, and of those with a shallow or localised carrier."]}, "run_times": {"this_property": ["Our DFT code, r²SCAN single point (10 atoms, 72 k-points): 4 s on 4 vCPUs (AMD EPYC).", "Our DFT code, HSE06 single point with band energies (10 atoms, 60 k-points, bands at 2 k-points): 28 s on 16 vCPUs (AMD EPYC).", "Our DFT code, r²SCAN single point with band energies (10 atoms, 180 k-points, bands at 4 k-points): 5 s on 4 vCPUs (AMD EPYC).", "Our DFT code, r²SCAN DFPT Γ-point phonons, permittivity and Born charges with their ground state (10 atoms, 72 k-points, further k-points of its own for the field's response): 14 s on 16 vCPUs (AMD EPYC).", "pydefect, finite-size charge corrections, 20 runs: 2 to 3 s each on 4 vCPUs, summing to 43 s.", "Its runs, timed or not, include those on the perfect crystal, and any on an element, but not those behind its hull of competing phases."]}}